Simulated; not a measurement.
{"formula": "Y2AgBi4", "space_group": "P-4m2", "property": "plasma frequency and Fermi velocity", "method": {"name": "r²SCAN+rVV10", "program": "The DFT code and BoltzTraP2 26.3.1", "known_error": "In our tests on 28 metals, its plasma frequencies missed the measured ones by 13% in the median and were mostly too high, most of all in the magnets Fe and FeSn, at 1.7 and 2.6 times the measured."}, "notes": ["BoltzTraP2 interpolated the bands from 660 irreducible k-points. The sums over the Fermi surface are at 300 K, without spin–orbit coupling. The plasma frequency is Drude's, unscreened. All electrons are taken to have one mean free path λ, which isn't calculated. Correlations that make electrons heavier are left out."], "values": {"plasma_frequency_eV": 4.95, "rms_fermi_velocity_1e5_m_per_s": 8.04, "resistivity_times_mean_free_path_1e-16_ohm_m2": 17.5, "lowest_plasma_frequency_eV": 2.9, "highest_plasma_frequency_eV": 5.7, "resistivity_times_mean_free_path_along_best_axis_1e-16_ohm_m2": 13.6, "resistivity_times_mean_free_path_along_worst_axis_1e-16_ohm_m2": 40.7}, "structure": {"cell": {"a": 4.522, "c": 9.725}, "sites": [["Y", "2g", 0, 0.5, 0.2377], ["Ag", "1a", 0, 0, 0], ["Bi", "1c", 0.5, 0.5, 0.5], ["Bi", "1d", 0, 0, 0.5], ["Bi", "2g", 0, 0.5, 0.833]], "relaxed_in": "r²SCAN+rVV10", "starting_structure": "a calculated one from the Alexandria database"}, "ground_state": {"method": "r²SCAN+rVV10", "program": "dft", "energy_above_hull_meV_per_atom": 95, "magnetic_order": "none"}, "notes_on_the_results": {"notes": ["The plasma frequency is 5.70 eV in the ab plane and 2.90 along c, with a root mean square of 4.95. On their own k-mesh, these sums have 0.41 states per eV and atom at the Fermi level.", "The resistivity times λ is 13.6 × 10⁻¹⁶ Ω m² in the ab plane and 40.7 along c, with a harmonic mean of 17.5."]}, "run_times": {"this_property": ["r²SCAN+rVV10 single point with band energies (7 atoms, 216 k-points, bands at 50 k-points): 17 s on 4 vCPUs (AMD EPYC).", "r²SCAN+rVV10 single point with band energies, 6 runs (7 atoms, 216 k-points): from 11 s (bands at 115 k-points) to 40 s (bands at 660 k-points) on 16 vCPUs, summing to 2.5 min.", "BoltzTraP2, band interpolation and Boltzmann transport, 4 runs (7 atoms, 5 bands): from 6 s (264 irreducible k-points) to 9 s (660 irreducible k-points) on 4 vCPUs (AMD EPYC), summing to 32 s.", "Together these used 43 vCPU-minutes."]}}